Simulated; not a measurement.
{"material": "Pm-3m VTc(110) on P2₁3 CoSi(110)", "family": "joints between two conductors", "design": {"substrate": "CoSi", "film": "VTc", "fit": 1}, "method": "One abrupt interface between two stoichiometric slabs in vacuum, at 0 K, with the film strained to the substrate. Indices are on the axes of each space group's standard setting. Each crystal was relaxed beforehand in r²SCAN+rVV10 in VASP. The learned potential PET-MAD ranked its faces and endings, and with D3 chose the arrangement, and but for magnetic metals and some other magnets set the film's thinning and inner displacements and each slab's far face, which DFT holds as they are. r²SCAN+rVV10 in our DFT code (PAW, 480 eV, dipole correction) relaxed up to 6 Å on each side of the interface, and the same atoms of each slab alone, for up to three pairs of endings. The values are those of the pair with the highest work of separation less the cost of its two cuts, which is the potential's less what the bare slabs gain in DFT.", "check_against_measurements": {"summary": "The works were compared with published values for 30 pairs. The 6 pairs of solid elements, whose values rest on estimated surface energies, were 0.27 J/m² off (root mean square), but the 24 of a metal on a carbide, nitride or boride, mostly measured as liquid drops and then raised by 28% (the median by which the solid metals' calculated surface energies exceed their liquids' measured surface tensions), were 1.3 J/m² too high on average, and their differences hardly beat predicting none (1.15 against 1.26 J/m²). The work functions of 41 faces, nearly all of elements, were 0.31 eV off, and 0.11 eV too low on average. Works between other compounds, and the distance, are unchecked. About a fifth of the library was added after this comparison: most of its magnets, ordered alloys and semimetals, every crystal of over 24 atoms, and those with Pr, Nd or a noble gas.", "properties": {"work of separation": {"bar": "missed, with an error in a change of 1.18 J/m², against a bar of 0.45 and 1.44 for predicting no change", "least_change_taken_as_resolved": "1.45 J/m²"}, "contact potential": {"bar": "missed, with an error in a change of 0.41 eV, against a bar of 0.30 and 0.82 for predicting no change", "least_change_taken_as_resolved": "0.45 eV"}}}, "warnings": ["Nothing tests how far the two crystals would react in time, or whether this interface could be grown. Other faces, endings or oxygen contents can give very different values."], "substrate": {"formula": "CoSi", "space_group": "P2_13", "lattice_lengths_A": [4.376, 4.376, 4.376], "face": "(110)", "cells_in_the_ending": 1, "outer_planes_before_relaxing": "Si, CoSi at 0.6 Å, Co₂ at 1.4 Å, CoSi at 2.1 Å", "on_the_relaxed_bare_face": "each element's outermost atom lies at a depth of 0.0 Å for Si and 0.6 Å for Co", "bare_work_function_eV": 5.1}, "film": {"formula": "VTc", "space_group": "Pm-3m", "lattice_lengths_A": [3.003, 3.003, 3.003], "face": "(110)", "cells_in_the_ending": 1, "outer_planes_before_relaxing": "VTc, VTc at 2.1 Å", "on_the_relaxed_bare_face": "each element's outermost atom lies at a depth of 0.0 Å for Tc and 0.0 Å for V", "note": "The lattice lengths are the unstrained crystal's, and the bare levels the strained film's.", "bare_work_function_eV": 4.7}, "fit": "2 cells of VTc(110) on 1 of CoSi(110), with [1-10] along [001], in 27.1 Å² and 56 atoms; the film is strained by +3.0% and +3.0% in the plane and −2.3% along its normal", "values": {"work_of_separation_J_per_m2": 4.53, "shortest_distance_across_A": 2.32, "contact_potential_eV": -0.4}, "standard_errors": {}, "definitions": {"work_of_separation_J_per_m2": "The energy to part the interface into two relaxed slabs, with the film still strained.", "shortest_distance_across_A": "The shortest distance between an atom of the substrate and one of the film.", "contact_potential_eV": "The film's work function less the substrate's, on the bare faces that join."}, "search": ["the learned potential PET-MAD, with D3's dispersion, relaxed 32 placings, and has a work of separation of 4.81 J/m² for this one", "CoSi ends, before relaxing and in one cell of its face, in Si, CoSi at 0.6 Å, Co₂ at 1.4 Å, CoSi at 2.1 Å", "VTc ends, before relaxing and in one cell of its face, in VTc, VTc at 2.1 Å"], "other_endings": [], "bonding": "shortest distance across 2.32 Å (Tc–Si, the film's atom first); contacts within 1.17 times their covalent radii and 0.7 Å of both atoms' shortest: Tc–Si 14.8 per nm² at 2.32–2.56 Å, V–Co 11.1 per nm² at 2.49–2.73 Å, V–Si 11.1 per nm² at 2.50–2.99 Å, Tc–Co 7.4 per nm² at 2.80–2.95 Å", "structure": {"cell_A": [[4.376, 0.0, 0.0], [0.0, 6.188, 0.0], [0.0, 0.0, 38.4]], "symbols": "Si Co Si Co Co Co Si Si Si Co Si Co Co Co Si Si Si Co Si Co Co Co Si Si Si Co Si Co Co Co Si Si V Tc V Tc V Tc V Tc V Tc V Tc V Tc V Tc V Tc V Tc V Tc V Tc", "substrate_atoms": 32, "positions_from_the_learned_potential_A": [[2.65, 6.06, 7.44], [0.48, 5.53, 8.01], [1.74, 3.65, 8.0], [3.89, 3.16, 8.66], [1.75, 1.53, 8.83], [2.65, 5.31, 9.57], [3.97, 1.01, 9.33], [0.41, 4.65, 10.09], [2.6, 3.07, 10.45], [0.47, 2.43, 11.05], [1.78, 0.59, 11.02], [3.91, 0.0, 11.69], [1.73, 4.64, 11.94], [2.65, 2.2, 12.58], [3.97, 4.06, 12.57], [0.41, 1.55, 13.14], [2.6, 0.0, 13.53], [0.46, 5.53, 14.11], [1.78, 3.67, 14.12], [3.91, 3.09, 14.75], [1.72, 1.55, 14.99], [2.64, 5.29, 15.64], [3.97, 0.96, 15.65], [0.41, 4.65, 16.25], [2.61, 3.14, 16.61], [0.47, 2.45, 17.12], [1.8, 0.57, 17.22], [3.89, 6.14, 17.8], [1.73, 4.65, 18.11], [2.65, 2.22, 18.69], [4.01, 4.07, 18.83], [0.45, 1.41, 19.11], [4.32, 1.06, 30.96], [2.14, 2.61, 30.95], [2.13, 1.07, 29.02], [4.32, 2.61, 28.98], [4.32, 1.07, 26.92], [2.13, 2.61, 26.92], [2.14, 1.06, 24.88], [4.32, 2.61, 24.87], [4.34, 1.05, 22.86], [2.11, 2.59, 22.83], [2.24, 0.99, 20.79], [4.26, 2.68, 20.94], [4.32, 4.16, 30.96], [2.14, 5.71, 30.95], [2.13, 4.16, 29.02], [4.32, 5.71, 28.98], [4.32, 4.16, 26.92], [2.13, 5.71, 26.92], [2.13, 4.16, 24.88], [4.33, 5.71, 24.87], [4.31, 4.19, 22.85], [2.15, 5.68, 22.77], [2.06, 4.08, 20.66], [0.01, 5.71, 20.68]], "relaxed_positions_A": [[2.65, 6.06, 7.44], [0.48, 5.53, 8.01], [1.74, 3.65, 8.0], [3.89, 3.16, 8.66], [1.75, 1.53, 8.83], [2.65, 5.31, 9.57], [3.97, 1.01, 9.33], [0.41, 4.65, 10.09], [2.6, 3.07, 10.45], [0.47, 2.43, 11.05], [1.78, 0.59, 11.02], [3.91, 0.0, 11.69], [1.73, 4.64, 11.94], [2.65, 2.2, 12.58], [3.97, 4.06, 12.57], [0.41, 1.55, 13.14], [2.6, 0.0, 13.53], [0.46, 5.54, 14.12], [1.78, 3.67, 14.13], [3.92, 3.1, 14.76], [1.73, 1.55, 15.01], [2.64, 5.29, 15.66], [3.97, 0.97, 15.66], [0.42, 4.65, 16.27], [2.61, 3.14, 16.64], [0.47, 2.46, 17.14], [1.81, 0.58, 17.23], [3.9, 6.14, 17.83], [1.74, 4.67, 18.16], [2.67, 2.23, 18.73], [4.02, 4.06, 18.86], [0.46, 1.43, 19.14], [4.31, 1.05, 31.05], [2.12, 2.6, 31.04], [2.12, 1.06, 29.11], [4.31, 2.6, 29.07], [4.31, 1.05, 27.01], [2.12, 2.6, 27.01], [2.13, 1.05, 24.94], [4.3, 2.6, 24.95], [4.33, 1.04, 22.93], [2.09, 2.56, 22.88], [2.24, 0.92, 20.81], [4.23, 2.68, 21.0], [4.31, 4.14, 31.05], [2.12, 5.69, 31.04], [2.12, 4.15, 29.11], [4.31, 5.69, 29.07], [4.31, 4.15, 27.01], [2.12, 5.7, 27.01], [2.11, 4.14, 24.94], [4.31, 5.7, 24.95], [4.29, 4.19, 22.9], [2.13, 5.65, 22.84], [2.03, 4.03, 20.68], [-0.01, 5.71, 20.71]], "largest_force_eV_per_A": 0.048}, "run_times": ["structure search with the learned potential PET-MAD and D3 (56 atoms): 173 s on 16 vCPUs (AMD EPYC).", "r²SCAN+rVV10 relaxation of a slab in our DFT code, 3 runs (24 to 56 atoms): 48 to 112 s each on 16 vCPUs (AMD EPYC, Intel Xeon).", "r²SCAN+rVV10 single point of a slab in our DFT code, 3 runs (24 to 56 atoms): 23 to 91 s each on 16 vCPUs (AMD EPYC)."]}